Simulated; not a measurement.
{"material": "amorphous Hf₉₃La₇ oxide", "family": "amorphous high-κ oxides", "design": {"base": "Hf", "second": "La", "second_percent": 7, "third": null, "third_percent": 0, "fourth": null, "fourth_percent": 0, "nitrogen": 0}, "nominal_atomic_percent": {"Hf": 31.37, "La": 2.36, "O": 66.27}, "method": "One cell of this glass, which learned potentials quenched from the melt and DFT then relaxed. One cell's values scatter about the glass's. Springs kept the hot anions from pairing. So fast a quench leaves more disorder than a real glass has, and the composition may really crystallise or unmix. VASP then calculated the cells in r²SCAN+rVV10 at one k-point, without spin. A cell counts as relaxed if no force is over 0.15 eV/Å. A learned potential proposes how the ions follow a strain or a field, and directions in which it slides are pinned. That can leave one cell's modulus a fifth too high. The moduli are Voigt's averages, an upper bound. Neighbours are counted within 1.32 times the cation's usual distance to its three nearest anions, and their means are over the cations. The mean bond length averages each kind of bond's median. The formation energy is from the elements' crystals and molecules, whose runs had their own cutoff and k-meshes, with no correction. The electrons' responses are plain r²SCAN's. The spectrum is of independent electrons on a finer mesh, with the empty bands raised by HSE06's shift. Tauc's line is fitted where α is 30,000 to 200,000 per cm, and no gap is given where it ends well below the cells' lowest transitions. The index is at 633 nm, from ε∞ in a finite field, with that spectrum's dispersion.", "check_against_measurements": {"summary": "Against measurements on dense films and bulk glasses of oxides and oxynitrides, this method's mean error, and its root-mean-square error in a change, were: density 1% low and 5% (45 cases); Young's modulus 18% low and 21% (29 cases); index 1% high and 3% (34 cases); dielectric constant κ 3% low and 37% (76 cases); Tauc gap 13% low and 23% (31 cases, and 1 with no value). Over amorphous materials of all sorts, they were 1% high and 2% for 50 bond lengths, and 1% high and 13% for 53 coordination numbers. No formation energy or thermal conductivity was compared.", "properties": {"density": {"bar": "met", "least_change_taken_as_resolved": "12%"}, "Young's modulus": {"bar": "missed, with an error in a change of 21% (23% among films), against a bar of 11% and 64% for predicting no change", "least_change_taken_as_resolved": "26%"}, "refractive index": {"bar": "missed, with an error in a change of 4.1% among films, against a bar of 3.5% and 19% for predicting no change", "least_change_taken_as_resolved": "7%"}, "dielectric constant κ": {"bar": "missed, with an error in a change of 37% (45% among films), against a bar of 15% and 90% for predicting no change", "least_change_taken_as_resolved": "57%"}, "Tauc gap": {"bar": "missed, with an error in a change of 23%, against a bar of 9% and 39% for predicting no change", "least_change_taken_as_resolved": "26%"}, "mean bond length": {"bar": "missed, with an error in a change of 2.7% among films, against a bar of 2% and 22% for predicting no change", "least_change_taken_as_resolved": "4%"}, "mean coordination number": {"bar": "missed, with an error in a change of 13% (15% among films), against a bar of 10% and 69% for predicting no change", "least_change_taken_as_resolved": "17%"}}}, "atoms_in_the_cell": {"Hf": 31, "La": 2, "O": 65}, "density_g_per_cm3": 9.268, "youngs_modulus_gpa": 148.872, "mean_coordination": 6.424, "mean_bond_length_angstrom": 2.121, "formation_energy_ev_per_atom": -3.757, "static_dielectric_constant": 19.676, "refractive_index": 2.084, "tauc_gap_ev": 5.658, "bulk_modulus_gpa": 140.449, "shear_modulus_gpa": 56.249, "electronic_dielectric_constant": 4.221, "hse06_gap_between_levels_at_gamma_ev": 5.64, "failures": [], "structure_from_the_learned_potential": {"cubic_cell_side_angstrom": 10.743, "positions_angstrom": {"Hf": [[5.195, 0.947, 6.271], [3.631, 7.011, 9.404], [0.497, 9.287, 8.897], [4.685, 8.032, 1.642], [2.004, 8.732, 3.436], [7.895, 2.178, 5.263], [5.165, 1.94, 0.752], [10.069, 8.398, 6.037], [2.186, 0.21, 1.214], [8.692, 5.331, 4.538], [1.778, 5.603, 3.892], [7.089, 10.476, 1.7], [5.545, 5.01, 0.6], [3.851, 8.006, 6.233], [10.234, 1.629, 0.081], [5.113, 5.641, 3.98], [4.922, 10.143, 9.121], [3.401, 2.864, 3.537], [0.336, 7.431, 0.787], [9.768, 5.835, 7.96], [7.815, 7.443, 2.289], [10.175, 10.424, 2.841], [2.634, 2.001, 8.863], [9.921, 2.752, 7.759], [2.387, 5.0, 7.167], [10.556, 2.919, 3.206], [9.153, 4.91, 0.409], [7.882, 7.738, 9.855], [6.761, 9.037, 4.878], [2.218, 4.503, 0.334], [8.094, 10.574, 8.047]], "La": [[1.635, 0.662, 5.634], [6.189, 4.879, 7.419]], "O": [[0.451, 4.45, 7.354], [2.247, 5.487, 9.169], [9.589, 6.434, 5.991], [9.751, 6.621, 9.891], [9.181, 1.311, 9.141], [8.298, 9.259, 6.399], [2.003, 6.507, 5.709], [6.059, 0.272, 10.723], [6.216, 2.7, 6.253], [9.35, 4.057, 9.267], [6.695, 4.984, 4.984], [5.222, 9.6, 6.149], [0.006, 8.955, 4.271], [6.278, 0.672, 8.071], [1.518, 2.659, 4.331], [5.328, 5.884, 9.523], [6.193, 1.317, 2.347], [8.304, 9.56, 3.162], [8.619, 3.359, 3.827], [8.804, 5.687, 2.453], [2.117, 4.189, 2.371], [3.3, 9.417, 1.98], [9.655, 3.169, 1.27], [8.707, 3.905, 6.509], [1.279, 2.85, 10.276], [3.519, 4.61, 4.805], [1.637, 10.728, 3.39], [6.834, 0.446, 5.033], [3.611, 0.744, 10.3], [5.864, 9.083, 3.022], [5.926, 6.417, 2.25], [8.935, 1.272, 6.7], [6.556, 3.369, 0.277], [3.44, 1.65, 1.939], [4.033, 6.238, 7.377], [0.159, 7.544, 7.758], [1.593, 8.032, 10.077], [0.391, 5.38, 0.737], [0.306, 9.94, 7.042], [9.273, 9.28, 9.238], [9.888, 1.212, 4.133], [6.739, 8.509, 0.798], [0.971, 0.182, 10.14], [3.61, 6.235, 0.699], [6.728, 9.07, 8.816], [10.724, 4.786, 4.134], [3.617, 8.679, 8.137], [1.003, 1.845, 7.693], [7.447, 6.028, 0.289], [4.42, 8.61, 10.472], [3.54, 7.105, 3.402], [3.655, 0.606, 7.706], [2.59, 9.186, 5.291], [3.963, 3.531, 10.648], [0.555, 1.366, 1.815], [8.988, 0.368, 1.18], [4.891, 4.059, 2.566], [0.741, 9.343, 1.605], [1.048, 7.03, 2.692], [3.844, 1.495, 4.929], [7.926, 7.336, 4.298], [9.217, 8.09, 1.008], [3.434, 3.386, 7.675], [5.48, 7.296, 5.268], [7.811, 6.427, 8.19]]}}, "structure_relaxed_by_dft": {"cubic_cell_side_angstrom": 10.707, "positions_angstrom": {"Hf": [[5.197, 0.958, 6.261], [3.572, 6.999, 9.371], [0.54, 9.26, 8.855], [4.674, 8.014, 1.63], [2.005, 8.705, 3.425], [7.905, 2.151, 5.225], [5.147, 1.937, 0.756], [10.059, 8.352, 6.018], [2.173, 0.212, 1.212], [8.659, 5.306, 4.53], [1.765, 5.581, 3.859], [7.061, 10.446, 1.711], [5.525, 5.004, 0.581], [3.841, 8.015, 6.228], [10.194, 1.612, 0.079], [5.085, 5.63, 3.952], [4.9, 10.111, 9.082], [3.387, 2.845, 3.532], [0.316, 7.408, 0.791], [9.752, 5.81, 7.946], [7.784, 7.426, 2.292], [10.137, 10.387, 2.843], [2.686, 2.051, 8.864], [9.907, 2.735, 7.725], [2.379, 4.99, 7.104], [10.522, 2.916, 3.177], [9.104, 4.886, 0.408], [7.86, 7.72, 9.824], [6.746, 8.992, 4.887], [2.193, 4.492, 0.326], [8.084, 10.533, 8.022]], "La": [[1.642, 0.676, 5.637], [6.138, 4.852, 7.394]], "O": [[0.457, 4.43, 7.303], [2.218, 5.442, 9.127], [9.558, 6.4, 5.987], [9.718, 6.592, 9.88], [9.138, 1.302, 9.111], [8.286, 9.209, 6.378], [1.962, 6.516, 5.663], [6.032, 0.267, 10.706], [6.225, 2.687, 6.238], [9.332, 4.034, 9.23], [6.656, 4.963, 4.957], [5.23, 9.557, 6.213], [0.015, 8.91, 4.248], [6.27, 0.684, 8.065], [1.511, 2.66, 4.334], [5.286, 5.856, 9.474], [6.18, 1.339, 2.357], [8.271, 9.517, 3.176], [8.582, 3.354, 3.781], [8.776, 5.671, 2.433], [2.078, 4.145, 2.364], [3.289, 9.389, 1.961], [9.61, 3.151, 1.262], [8.706, 3.874, 6.445], [1.271, 2.826, 10.256], [3.5, 4.601, 4.801], [1.628, 10.697, 3.376], [6.815, 0.425, 5.024], [3.597, 0.728, 10.271], [5.839, 9.053, 3.026], [5.906, 6.392, 2.234], [8.93, 1.246, 6.678], [6.536, 3.362, 0.242], [3.427, 1.643, 1.934], [3.985, 6.259, 7.356], [0.183, 7.509, 7.747], [1.602, 7.98, 10.06], [0.385, 5.35, 0.739], [0.304, 9.91, 7.008], [9.268, 9.237, 9.197], [9.839, 1.218, 4.13], [6.708, 8.489, 0.805], [0.955, 0.163, 10.124], [3.591, 6.19, 0.692], [6.707, 9.041, 8.794], [10.677, 4.779, 4.109], [3.515, 8.688, 8.126], [1.037, 1.858, 7.698], [7.403, 6.011, 0.28], [4.416, 8.568, 10.423], [3.529, 7.069, 3.372], [3.656, 0.636, 7.69], [2.601, 9.182, 5.266], [3.918, 3.47, 10.533], [0.546, 1.363, 1.822], [8.954, 0.356, 1.185], [4.839, 4.048, 2.521], [0.73, 9.31, 1.602], [1.049, 7.006, 2.667], [3.845, 1.479, 4.906], [7.901, 7.3, 4.301], [9.169, 8.085, 1.005], [3.476, 3.41, 7.606], [5.449, 7.271, 5.243], [7.791, 6.39, 8.17]]}}, "run_times": ["melt and quench on the learned potential PET-MAD-S 1.6 (with VASP's single points, to correct its pressure), 5 runs (98 to 101 atoms): 5,429 to 7,865 s each on 4 vCPUs (AMD EPYC, Intel Xeon).", "r²SCAN+rVV10 relaxation in VASP, 6 runs (98 to 101 atoms): 375 to 1,307 s each on 16 vCPUs (AMD EPYC, Intel Xeon).", "r²SCAN response to a field in VASP, 4 runs (98 to 101 atoms): 1,708 to 3,532 s each on 16 vCPUs (AMD EPYC).", "r²SCAN+rVV10 force constants in VASP, 4 runs (98 to 101 atoms): 823 to 1,773 s each on 16 vCPUs (AMD EPYC, Intel Xeon).", "r²SCAN+rVV10 elastic constants in VASP, with no result: 1,615 s on 16 vCPUs (AMD EPYC).", "HSE06 levels in VASP, 4 runs (98 to 101 atoms): 257 to 376 s each on 16 vCPUs (AMD EPYC, Intel Xeon).", "r²SCAN optical spectrum in VASP, 4 runs (98 to 101 atoms): 678 to 1,251 s each on 16 vCPUs (AMD EPYC, Intel Xeon).", "r²SCAN+rVV10 elastic constants in VASP, 5 runs (98 to 101 atoms): 1,070 to 2,668 s each on 16 vCPUs (AMD EPYC, Intel Xeon).", "melt and quench on the learned potential PET-MAD-S 1.6 (100 atoms): 3,778 s on 4 vCPUs (Intel Xeon)."]}